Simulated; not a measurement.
{"formula": "RhPt3B", "space_group": "Immm", "property": "electric field gradients and quadrupole couplings", "method": {"name": "r²SCAN", "program": "dft", "known_error": "These runs use's own PAW data, which differ from the ground state's."}, "notes": ["The gradients are for atoms at rest. Vzz is the tensor's principal value of largest size. A coupling is the size of eQVzz/h, for the isotope's tabulated quadrupole moment Q (Stone, IAEA, INDC(NDS)-0833, 2021). A site's number counts its element's sites in the structure's order.", "Spin–orbit coupling is left out, which can move the gradients at and beside Pt. In our tests it moved some heavy elements' by next to nothing, and Bi's in Bi₂Se₃ by over half."], "caution": "Some of these results are doubtful; see the notes after them.", "structure": {"cell": {"a": 5.531, "b": 6.562, "c": 7.566}, "sites": [["Rh", "4e", 0.25, 0, 0], ["Pt", "4f", 0.2495, 0.5, 0], ["Pt", "8l", 0, 0.2508, 0.2698], ["B", "4g", 0, 0.2445, 0]], "relaxed_in": "r²SCAN", "starting_structure": "a calculated one from the Alexandria database"}, "values": {"sites": {"Rh": {"Vzz_1e21_V_per_m2": 2.03, "asymmetry": 0.72}, "Pt1": {"Vzz_1e21_V_per_m2": -7.04, "asymmetry": 0.02, "Vzz_axis": "along a"}, "Pt2": {"Vzz_1e21_V_per_m2": 5.95, "asymmetry": 0.11, "Vzz_axis": "at 22° to its shortest bond (to B)"}, "B": {"Vzz_1e21_V_per_m2": 0.54, "asymmetry": 0.59, "isotope": "11B", "quadrupole_coupling_size_MHz": 0.525, "highest_NQR_line_MHz": 0.277}}}, "ground_state": {"method": "r²SCAN", "program": "dft", "energy_above_hull_meV_per_atom": 97, "magnetic_order": "none"}, "notes_on_the_results": {"notes": ["By Löwdin's projections in the DFT code, Pt1's d orbitals hold 8.91 electrons, and dxy + dx²−y² − (dxz + dyz)/2 − dz² is +0.06, with z along the axis of Vzz; Pt2's d orbitals hold 8.93 electrons, and dxy + dx²−y² − (dxz + dyz)/2 − dz² is +0.18, with z along the axis of Vzz. These counts move charge from anions to cations, so they compare only between sites with like neighbours, and to about 0.03 electron. A positive imbalance makes Vzz more positive, but uneven p orbitals, which aren't counted, often outweigh it.", "The gradient at Pt1 and Pt2 is what is left of large parts that cancel.", "At Rh and B, a coarser mesh of k-points may change the gradient by up to a quarter, or by 0.04 × 10²¹ V/m² where it is small.", "We haven't compared a gradient at Pt1 and Pt2 with measurement, so the known error doesn't cover it."]}, "run_times": {"this_property": ["r²SCAN single point with electric field gradients (10 atoms, 3,072 k-points): 92 s on 4 vCPUs (Intel Xeon).", "r²SCAN single point with electric field gradients on a coarser k-mesh as a check (10 atoms, 1,536 k-points): 40 s on 4 vCPUs (Intel Xeon).", "r²SCAN single point (10 atoms, 640 k-points): 74 s on 4 vCPUs (Intel Xeon).", "Together these used 14 vCPU-minutes."]}}